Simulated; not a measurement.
{"title": "Diffusion of Nb through NiAl, by Ni vacancies", "series": ["Guests in NiAl, on the Ni site", "Nb in intermetallic compounds, on a host atom's site"], "method": "Plane-wave PAW DFT in our DFT code, in a neutral periodic cell of the ideal crystal, of fixed size, at 0 K, with no zero-point energy or spin–orbit coupling. The learned potential PET-OMat-S 1.0 proposed starting structures, and gives none of the values. r²SCAN relaxed them with quicker settings: a 2×2×2 k-mesh, a smearing of 0.2 eV, coarser grids, larger cores for a host's late metals, and plane waves that fade out around 390 eV. r²SCAN's energies are single points at those structures, on a 6×6×6 mesh (interpolated from a coarser one) with that cutoff at 510 eV and a search for lower electronic and magnetic states, and are extrapolated from a smearing of 0.1 eV to none. PBEsol, RPBE and optB86b-vdW gave single points on the coarse mesh, with spin only where r²SCAN has moments and with those structures stretched to each one's own lattice, and take r²SCAN's correction for the mesh.", "search": "The potential found 7 forms and tried 39 paths between them. r²SCAN then made 8 relaxations, screened the saddles that could matter by single points, and made 3 climbing-image elastic bands, from bent starts. No saddle's vibrations were calculated. The search allows one vacancy, within 5.2 Å of the guest, and at most one host atom on a wrong site, so it leaves out clusters of vacancies. This is diffusion through the perfect lattice, while in a real film grain boundaries are often much faster.", "definitions": "The migration barrier is the highest saddle of the lowest path found on which the guest can travel without end, over the defect's lowest form. The pair has to travel as a whole, so the vacancy must also get round the guest, or leave it and come back. A binding energy is positive where the two attract. The activation energies are the highest saddle over the lone guest on its site, with and without the cost of making the vacancy, and hold at low temperature while few guests are paired. But where a vacancy costs less than the binding energy, most guests on these sites are paired in equilibrium, so the one with equilibrium vacancies counts from the pair, and equals the migration barrier. Clusters aren't allowed for. A guest that prefers another sort of site has to pay that difference too. A removed host atom goes to a reservoir at either of two limits. Each is where the host meets that pure element (face-centred cubic Ni; face-centred cubic Al) or, if that comes first, where the other element's vacancies cost nothing. Each method has its own limits, which are named as in r²SCAN. These are outer bounds, which ignore antisites, the host's other compounds and any that the guest would form. A relaxation volume is by how much the defect would swell a free crystal, and directions are on the conventional cell's three axes.", "known_errors": "Against measurements, the main method's activation energies with equilibrium vacancies, taken at a pure element's chemical potential or midway between the two and not at these records' narrower limits, were 51% off on average (2.25 eV, and at worst 101% too high, for Mo in MoSi₂) for 10 cases in TiC, ZrC, NbC, NiAl, MoSi₂, TiSi₂, CoSi₂ and TiN, and 9 were too high. That misses our mark for the values. The other functionals erred alike. The cell's size and the search's limits explain a part. The rest, which wasn't tested, is probably that real samples are off stoichiometry, and diffuse by clusters of defects or along boundaries. So diffusion in a real film may be many decades faster. The barrier wasn't checked apart from the other terms. In tests, a final mesh 1.6 times as dense moved 9 barriers by 0.01 eV on average (0.4% of their size, and 0.03 eV at most), and 21 vacancies' formation energies by 0.03 eV on average (1.4% of their size, and 0.13 eV at most). Cells of twice the size moved 14 barriers by 0.09 eV on average (3.0% of their size, and 0.39 eV at most), and 12 vacancies' formation energies by 0.07 eV on average (2.3% of their size, and 0.29 eV at most). VASP in our DFT code's place moved 7 barriers by 0.01 eV on average (0.3% of their size, and 0.02 eV at most), and 4 vacancies' formation energies by 0.01 eV on average (0.3% of their size, and 0.02 eV at most). The search can miss a lower path or form. Of 53 routes that a test searched again, twice as hard and with other potentials, 4 ended with a saddle or a resting form over 0.1 eV lower, and 2 with one that much higher, by up to 23% of the barrier. Binding energies are less sure in proportion. The denser mesh moved 7 of them by 0.03 eV on average (9% of their size, and 0.06 eV at most), and the larger cells moved 10 by 0.04 eV (10%, and 0.14 eV at most).", "doubts": ["Some of these results are doubtful; see the notes after them."], "host": {"name": "NiAl", "structure": "CsCl type", "space_group": "Pm-3m (221)", "r²SCAN lattice constants, Å": [2.864, 2.864, 2.864], "r²SCAN bulk modulus, GPa": 176, "supercell": "108 sites, at least 12.15 Å from their images", "formation energy, eV per atom": {"r²SCAN": -0.67, "PBEsol": -0.67, "RPBE": -0.64, "optB86b-vdW": -0.66}, "r²SCAN mean Bader charges, e": {"Ni": -1.94, "Al": 1.94}, "r²SCAN chemical potentials, in eV from the pure elements'": {"Ni-rich": {"Ni": 0.0, "Al": -1.35}, "Al-rich (where Ni vacancies cost nothing)": {"Ni": -1.06, "Al": -0.29}}}, "values": {"migration barrier, eV": {"r²SCAN": 2.83, "PBEsol": 2.67, "RPBE": 2.41, "optB86b-vdW": 2.5}, "vacancy's formation energy, eV": {"against pure Ni": {"r²SCAN": 1.06, "PBEsol": 1.12, "RPBE": 1.04, "optB86b-vdW": 1.06}, "Ni-rich": {"r²SCAN": 1.06, "PBEsol": 1.12, "RPBE": 1.04, "optB86b-vdW": 1.06}, "Al-rich (where Ni vacancies cost nothing)": {"r²SCAN": 0.0, "PBEsol": 0.0, "RPBE": 0.0, "optB86b-vdW": 0.0}}, "activation energy with equilibrium vacancies, eV": {"Ni-rich": {"r²SCAN": 3.72, "PBEsol": 3.63, "RPBE": 3.3, "optB86b-vdW": 3.41}, "Al-rich (where Ni vacancies cost nothing)": {"r²SCAN": 2.83, "PBEsol": 2.67, "RPBE": 2.41, "optB86b-vdW": 2.5}}, "binding energy of the lowest pair, eV": {"r²SCAN": 0.18, "PBEsol": 0.16, "RPBE": 0.16, "optB86b-vdW": 0.16}, "activation energy at a fixed concentration of vacancies, eV": {"r²SCAN": 2.66, "PBEsol": 2.51, "RPBE": 2.26, "optB86b-vdW": 2.35}, "r²SCAN binding energy of a pair 4.96 Å apart, partly with the quicker settings, eV": 0.04, "the path's highest hop that moves the guest": {"in which": "the guest moves 2.99 Å", "its top over the lowest pair, eV": {"r²SCAN": 1.53, "PBEsol": 1.58, "RPBE": 1.52, "optB86b-vdW": 1.53}}, "directions": "That barrier is for travel in all three dimensions.", "agreement": "r²SCAN, PBEsol, RPBE and optB86b-vdW put the migration barrier from 2.41 to 2.83 eV, a spread of 15% of r²SCAN's value."}, "rates": {"about": "Each is log₁₀ of a rate in s⁻¹, as ν exp(−E/kT) with that functional's energy. ν is 5.1 THz, the frequency in a sine-shaped well of the limiting hop's r²SCAN height, length and mass. That leaves out the entropy and the number of equivalent hops, which can add two or more decades, and an error of 0.1 eV is 0.75 decades at 400 °C.", "one pair's passages over the highest saddle": {"100 °C": {"r²SCAN": -25.6, "PBEsol": -23.4, "RPBE": -19.9, "optB86b-vdW": -21.1}, "400 °C": {"r²SCAN": -8.5, "PBEsol": -7.3, "RPBE": -5.4, "optB86b-vdW": -6.0}, "800 °C": {"r²SCAN": -0.6, "PBEsol": 0.2, "RPBE": 1.4, "optB86b-vdW": 1.0}}}, "the lowest form, in r²SCAN": {"form": "The guest is on a site of Ni, 0.04 Å from its centre. Empty site: Ni (4.0 Å from the guest).", "guest's nearest atoms' distances, Å": {"Al": [2.6, 2.6, 2.6, 2.6, 2.6, 2.6, 2.62, 2.62], "Ni": [2.86, 2.86, 2.87, 2.87, 2.9, 2.9]}, "guest's Bader charge, e": -1.04, "guest's Bader volume, Å³": 20.1, "guest's moment, μB": 0.77, "relaxation volume, Å³": 9.2, "atoms around the guest (x y z from it, Å)": "Al 1.53 1.44 1.52; Al 1.53 -1.45 1.52; Al 1.47 1.50 -1.53; Al 1.47 -1.50 -1.53; Al -1.54 1.50 1.47; Al -1.54 -1.50 1.47; Al -1.53 1.48 -1.52; Al -1.53 -1.49 -1.52; Ni -0.07 0.00 2.86; Ni -0.01 2.86 -0.01; Ni -0.01 -2.87 -0.01; Ni 2.87 0.00 -0.07; Ni -0.03 0.00 -2.90; Ni -2.90 0.00 -0.03"}, "the highest saddle, in r²SCAN": {"on a hop in which": "an atom of Ni moves 2.97 Å", "that atom's nearest atoms' distances, Å": {"Al": [2.21, 2.24, 2.29, 2.32]}, "guest's nearest atoms' distances, Å": {"Al": [2.57, 2.58, 2.59, 2.6, 2.6, 2.61, 2.64, 2.64], "Ni": [2.8, 2.91, 2.92, 2.93, 2.95, 2.95]}, "guest's moment, μB": 0.0, "relaxation volume, Å³": 15.8, "atoms around the guest (x y z from it, Å)": "Al -1.46 -1.48 1.52; Al -1.46 1.49 1.52; Al 1.54 1.53 -1.42; Al 1.55 -1.53 -1.42; Al -1.21 -1.79 -1.45; Al -1.28 1.75 -1.44; Al 1.55 1.46 1.55; Al 1.56 -1.46 1.55; Ni 0.04 0.01 -2.80; Ni -2.59 -0.06 -1.34; Ni 0.03 0.00 2.92; Ni 2.93 0.00 0.05; Ni 0.08 2.94 0.13; Ni 0.11 -2.95 0.15"}, "path": {"about": "Energies here are r²SCAN's with the quicker settings, over form A, which is the lowest with the final ones. These hops can be repeated without end, and each round advances the guest by 1.65 Å along [1 -1 -1] on average.", "forms": {"A": {"energy, eV": 0.0, "form": "The guest is on a site of Ni, 0.04 Å from its centre. Empty site: Ni (4.0 Å from the guest)."}, "B": {"energy, eV": 0.59, "form": "The guest is on a site of Ni, 0.06 Å from its centre. Empty site: Ni (2.9 Å from the guest)."}}, "hops": [{"from": "A", "to": "B", "in which": "an atom of Ni moves 2.97 Å", "top, eV": 2.83}, {"from": "B", "to": "B", "in which": "the guest moves 2.99 Å", "top, eV": 1.56}, {"from": "B", "to": "A", "in which": "an atom of Ni moves 2.97 Å", "top, eV": 2.83}]}, "notes_on_the_results": {"doubts": ["A host atom's hop limits the path, and atoms can take wrong sites well under its top. Cycles with two host atoms on wrong sites weren't tried, so the barrier is an upper bound."]}, "run_times": ["r²SCAN relaxation of the perfect supercell, in our DFT code (108 atoms): 32 s on 16 vCPUs (AMD EPYC).", "r²SCAN single points at the full cutoff, on the fine mesh with a search for lower electronic states, and on the coarse mesh, in our DFT code, 2 runs (107 to 108 atoms): 1,017 to 1,197 s each on 16 vCPUs (AMD EPYC).", "single points in PBEsol, RPBE, optB86b-vdW, in our DFT code, 2 runs (107 to 108 atoms): 82 to 93 s each on 8 vCPUs (AMD EPYC).", "relaxations of a reference crystal or molecule in each functional, in our DFT code, 8 runs (1 to 2 atoms): 6 to 23 s each on 8 vCPUs (AMD EPYC, Intel Xeon).", "a search for forms and paths with the learned potential PET-OMat-S 1.0, which only proposes structures (107 atoms): 382 s on 8 vCPUs (AMD EPYC).", "a stretch of the search for the lowest path, which is many r²SCAN relaxations and elastic bands, in our DFT code (107 atoms): 156 s on one H100.", "r²SCAN single points at the full cutoff, on the fine mesh with a search for lower electronic states, and on the coarse mesh, in our DFT code, 5 runs (107 to 108 atoms): 37 to 53 s each on one H100.", "single points in PBEsol, RPBE, optB86b-vdW, in our DFT code, 2 runs (107 to 108 atoms): 31 to 63 s each on one H100.", "a search for single sites' forms with the learned potential PET-OMat-S 1.0, which only proposes structures, 2 runs (107 to 108 atoms): 70 to 409 s each on 4 vCPUs (AMD EPYC).", "r²SCAN relaxations of one site, in our DFT code, 2 runs (107 to 108 atoms): 25 to 194 s each on 8 vCPUs (AMD EPYC)."]}